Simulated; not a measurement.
{"material": "amorphous SiO₂/largely crystalline HfO₂ with an oxide layer of Bi, at 3.6×10¹⁴ cations/cm²", "family": "thinner and thicker dipole layers between amorphous silica and largely crystalline hafnia", "design": {"dopant": "Bi", "codopant": null, "share": 50, "cations": 4}, "added_cations_1e14_per_cm2": {"Bi": 3.63}, "method": "Learned potentials made this structure. NEP89 quenched the two films, and PET-MAD relaxed them, and then, with every mass set to 25 u, melted the middle of the stack at 5000 K, held it at 3200 K for 4.5 ps, cooled it to 1400 K in 9 ps and then to 100 K, and relaxed it. r²SCAN at 500 eV (PAW, Γ point, dipole correction) then relaxed it for up to 12 steps, towards 0.12 eV/Å. Atoms tagged 0 stayed where the potentials put them, and those tagged 2 moved as one body. The undoped stacks' and crystalline oxides' values were calculated beforehand in the DFT code, with the same PAW files. A threshold shift is the vacuum step of a blank, which is the same stack with a layer of HfO₂, less this stack's. The blank's layer has as many cations as this one. What HSE06 adds to the blank is taken from a blank with eight. No cell was tested for whether bonds still join the silica to the hafnia.", "check_against_measurements": "At this dose the method failed its check. With La, Al and Y, mean shifts from the blank were 0.165 V off, where predicting no shift gives 0.166, though the three came out in the measured order. From the stack with no layer, which wasn't the check's zero, they were 0.05 V off. The measured values were interpolated or scaled from other doses, and the other elements and quantities are unchecked at this one. No measured shift was compared for Bi.", "limits": "There is no silicon channel, gate metal or fixed charge, and the layer was put at the interface by hand. The potentials have no explicit long-range electrostatics. PET-MAD's energies favour large dipoles more than r²SCAN's do, so it probably exaggerates differences between layers. The slab's free faces can set its gap. The melt's height is fixed by an assumed volume for each oxide, which the added thickness mostly repeats.", "note": "This is one small glass. Its step scatters from glass to glass by 0.6 to 1.2 V, depending on the layer, so only the mean of many is a prediction. A state's shares are as the DFT code divides it among the atoms, and another division would give other shares.", "zero_of_the_shifts": "The blank only adds HfO₂ to HfO₂, which should shift nothing, yet its vacuum step lies 0.21 ± 0.05 V from that of the stack with no layer, for an unknown cause. So the zero of these shifts is unsure by about that much, and those from the blank were mostly more negative than the measured ones.", "threshold_shift_of_all_cells_V": {"mean": -0.483, "standard_error": 0.069, "cells": 128, "mean_from_the_stack_with_no_layer": -0.269}, "r2SCAN": {"vacuum_step_hafnia_less_silica_eV": -1.032, "slab_gap_eV": 2.438, "highest_filled_state_shares": {"O": 0.94, "Si": 0.01, "Hf": 0.03, "Bi": 0.02}, "lowest_empty_state_shares": {"O": 0.36, "Si": 0.01, "Hf": 0.02, "Bi": 0.62}, "threshold_shift_V": -0.5, "largest_force_left_eV_per_angstrom": 0.068, "dopants": {"Bi": {"effective_coordination_number": 2.64, "oxygen_bond_angstrom": 2.09, "share_of_its_oxygens_on_Si": 0.64, "share_of_its_oxygens_on_Hf": 0.45}}, "Si_O_Si_bridges": 42, "oxygens_on_one_Si": 12, "O_O_bonds": 0}, "structure_from_the_learned_potentials": {"cell_angstrom": [10.5, 10.5, 28.0], "elements": "O O O O O O Si O Si Si Si O O O O O Si Si Si O O O O O O Si Si Si O O O Si O O O O Si O O O O Si O O O O Si Si O O Si Si O O Si O O O O O Si Si Si Si O O O Si O O O Si O O Hf O O Hf Hf Hf O O O Hf O O O O Hf O O O Hf O O Hf O O O O Hf O Hf O O Hf O O O O O O Hf Hf Hf O Hf Hf O O O Hf Hf O Hf O O O Hf O Hf O O O O O O O O Hf Hf O O Hf O Bi O O Bi O O O Bi Bi", "tags": "0100011001001011101011011001110111101000011011110111000011000001101010102222111211211221221221212221112212222111221111111222111212112121212222111111111111", "positions_angstrom": [[2.609, 7.785, 8.171], [7.16, 7.085, 12.611], [5.663, 5.964, 8.388], [4.306, 8.141, 6.223], [8.296, 1.01, 6.06], [5.48, 8.142, 10.906], [9.125, 3.022, 15.902], [8.242, 5.737, 7.383], [5.286, 4.387, 8.322], [8.062, 0.962, 14.145], [10.488, 8.053, 6.337], [6.395, 3.799, 7.312], [3.416, 9.741, 10.762], [2.153, 3.563, 5.603], [5.038, 3.971, 9.873], [1.403, 7.771, 10.493], [2.327, 6.874, 11.535], [8.825, 5.439, 5.897], [1.233, 7.254, 8.962], [3.838, 4.085, 7.66], [4.009, 1.292, 9.46], [3.317, 7.805, 12.42], [0.274, 1.742, 5.893], [7.554, 0.952, 12.59], [3.704, 0.415, 15.369], [6.728, 1.001, 6.39], [0.624, 3.317, 6.137], [1.515, 2.313, 15.574], [7.581, 6.947, 9.778], [9.121, 0.791, 10.527], [6.477, 1.127, 8.018], [5.39, 0.496, 9.062], [1.373, 6.026, 12.52], [6.333, 0.411, 10.386], [3.31, 5.974, 10.573], [6.797, 8.0, 7.407], [0.92, 4.038, 9.21], [1.538, 8.068, 5.819], [9.853, 0.628, 8.087], [2.889, 5.972, 6.148], [6.051, 10.086, 5.966], [4.336, 8.905, 11.783], [1.325, 0.701, 9.829], [4.785, 4.361, 5.243], [2.751, 1.416, 11.949], [2.328, 3.656, 9.948], [2.83, 0.721, 10.487], [10.309, 1.259, 9.537], [9.567, 6.902, 5.599], [10.4, 2.902, 9.859], [7.752, 0.204, 11.16], [7.043, 7.76, 11.115], [9.976, 4.324, 5.567], [4.895, 9.647, 8.287], [7.15, 6.618, 8.2], [6.222, 2.207, 5.406], [2.531, 3.003, 14.522], [0.832, 5.662, 9.227], [7.487, 4.775, 5.134], [0.604, 3.731, 7.691], [3.409, 4.463, 6.126], [5.507, 8.925, 6.969], [6.265, 3.812, 5.692], [3.657, 4.392, 10.632], [5.031, 9.724, 12.985], [0.049, 7.833, 7.989], [8.577, 2.536, 14.453], [2.859, 7.511, 6.587], [3.654, 3.938, 12.167], [9.984, 9.557, 5.988], [6.754, 0.702, 15.098], [9.77, 0.587, 6.48], [8.911, 3.534, 20.852], [1.918, 8.785, 20.859], [7.161, 10.199, 21.338], [3.661, 1.139, 22.866], [0.172, 2.162, 18.941], [3.716, 0.648, 17.368], [0.267, 5.657, 17.097], [5.413, 2.286, 22.44], [2.102, 4.614, 17.243], [5.425, 1.864, 17.179], [3.666, 8.83, 22.817], [1.878, 3.196, 18.746], [7.506, 6.501, 15.484], [1.914, 6.064, 21.05], [7.164, 6.39, 22.862], [5.45, 9.836, 17.219], [7.162, 4.949, 21.336], [1.913, 3.536, 20.855], [9.248, 6.865, 17.72], [5.416, 3.532, 20.853], [3.662, 10.198, 21.341], [1.676, 7.064, 17.514], [8.912, 8.783, 20.856], [7.075, 5.919, 17.437], [0.164, 6.39, 22.864], [5.411, 0.812, 21.052], [7.163, 1.14, 22.862], [9.078, 10.264, 14.4], [0.065, 9.917, 15.837], [5.26, 7.128, 17.053], [8.912, 2.287, 22.437], [3.664, 3.581, 22.811], [3.669, 7.399, 19.051], [1.915, 7.534, 22.442], [1.913, 0.813, 21.051], [0.162, 1.141, 22.864], [3.665, 6.388, 22.862], [3.65, 2.131, 18.965], [0.826, 1.012, 14.956], [3.693, 4.674, 19.266], [0.163, 10.2, 21.34], [3.663, 4.949, 21.336], [8.811, 8.564, 18.719], [8.799, 9.682, 17.045], [5.423, 3.221, 18.734], [3.637, 5.911, 17.704], [7.202, 2.075, 18.935], [7.176, 9.914, 19.149], [5.376, 4.674, 17.312], [5.414, 7.536, 22.438], [1.913, 2.286, 22.44], [0.162, 8.831, 22.815], [5.371, 8.508, 18.697], [3.647, 9.925, 19.124], [7.255, 4.653, 19.15], [8.913, 0.81, 21.049], [1.969, 8.685, 18.702], [5.411, 8.784, 20.853], [7.074, 0.636, 17.412], [7.055, 7.375, 18.85], [5.414, 6.061, 21.047], [0.225, 3.295, 15.91], [7.16, 8.832, 22.812], [1.833, 9.897, 17.128], [7.163, 3.583, 22.814], [0.042, 5.688, 15.144], [0.16, 3.582, 22.811], [0.163, 4.95, 21.337], [8.914, 7.536, 22.441], [8.914, 6.062, 21.05], [0.127, 9.352, 19.212], [8.968, 3.161, 18.802], [0.583, 8.395, 14.814], [1.751, 3.203, 12.614], [8.659, 4.301, 16.862], [7.962, 9.103, 11.256], [10.198, 6.954, 13.636], [0.084, 4.702, 19.042], [8.769, 1.833, 16.944], [2.22, 2.056, 16.989], [4.791, 1.181, 13.901], [6.521, 7.938, 14.499]]}, "structure_after_r2SCAN": {"cell_angstrom": [10.5, 10.5, 28.0], "elements": "O O O O O O Si O Si Si Si O O O O O Si Si Si O O O O O O Si Si Si O O O Si O O O O Si O O O O Si O O O O Si Si O O Si Si O O Si O O O O O Si Si Si Si O O O Si O O O Si O O Hf O O Hf Hf Hf O O O Hf O O O O Hf O O O Hf O O Hf O O O O Hf O Hf O O Hf O O O O O O Hf Hf Hf O Hf Hf O O O Hf Hf O Hf O O O Hf O Hf O O O O O O O O Hf Hf O O Hf O Bi O O Bi O O O Bi Bi", "tags": "0100011001001011101011011001110111101000011011110111000011000001101010102222111211211221221221212221112212222111221111111222111212112121212222111111111111", "positions_angstrom": [[2.609, 7.785, 8.171], [7.166, 6.863, 12.554], [5.663, 5.964, 8.388], [4.306, 8.141, 6.223], [8.296, 1.01, 6.06], [5.511, 7.974, 10.815], [9.39, 2.327, 15.783], [8.242, 5.737, 7.383], [5.286, 4.387, 8.322], [8.289, 0.39, 14.036], [10.488, 8.053, 6.337], [6.395, 3.799, 7.312], [3.47, 9.642, 10.709], [2.153, 3.563, 5.603], [5.061, 3.939, 9.863], [1.396, 7.724, 10.491], [2.325, 6.792, 11.495], [8.825, 5.439, 5.897], [1.234, 7.23, 8.954], [3.838, 4.085, 7.66], [4.073, 1.26, 9.489], [3.334, 7.704, 12.377], [0.274, 1.742, 5.893], [7.648, 0.586, 12.566], [3.923, -0.2, 15.228], [6.728, 1.001, 6.39], [0.624, 3.317, 6.137], [1.778, 1.677, 15.454], [7.631, 6.798, 9.756], [9.208, 0.657, 10.523], [6.477, 1.127, 8.018], [5.436, 0.461, 9.072], [1.394, 5.854, 12.414], [6.426, 0.293, 10.343], [3.326, 5.92, 10.525], [6.797, 8.0, 7.407], [0.942, 4.0, 9.217], [1.538, 8.068, 5.819], [9.853, 0.628, 8.087], [2.889, 5.972, 6.148], [6.051, 10.086, 5.966], [4.384, 8.755, 11.699], [1.388, 0.643, 9.77], [4.785, 4.361, 5.243], [2.812, 1.312, 11.911], [2.346, 3.606, 9.956], [2.882, 0.627, 10.457], [10.364, 1.202, 9.536], [9.567, 6.902, 5.599], [10.438, 2.84, 9.86], [7.842, -0.013, 11.079], [7.065, 7.584, 11.091], [9.976, 4.324, 5.567], [4.895, 9.647, 8.287], [7.15, 6.618, 8.2], [6.222, 2.207, 5.406], [2.774, 2.483, 14.474], [0.852, 5.63, 9.216], [7.487, 4.775, 5.134], [0.604, 3.731, 7.691], [3.409, 4.463, 6.126], [5.507, 8.925, 6.969], [6.265, 3.812, 5.692], [3.679, 4.346, 10.628], [5.183, 9.53, 12.854], [0.049, 7.833, 7.989], [8.836, 1.944, 14.332], [2.859, 7.511, 6.587], [3.718, 3.898, 12.169], [9.984, 9.557, 5.988], [7.015, 0.082, 15.021], [9.77, 0.587, 6.48], [9.153, 2.677, 20.677], [2.16, 7.928, 20.684], [7.404, 9.341, 21.162], [3.904, 0.282, 22.691], [0.432, 1.351, 18.796], [3.938, -0.102, 17.228], [0.537, 4.892, 16.899], [5.655, 1.429, 22.265], [2.368, 3.86, 17.083], [5.662, 1.118, 17.021], [3.909, 7.973, 22.642], [2.126, 2.423, 18.589], [7.742, 5.994, 15.335], [2.157, 5.206, 20.874], [7.406, 5.532, 22.686], [5.709, 9.067, 17.009], [7.405, 4.091, 21.161], [2.156, 2.678, 20.68], [9.517, 6.08, 17.567], [5.658, 2.675, 20.678], [3.905, 9.341, 21.165], [1.937, 6.298, 17.324], [9.155, 7.926, 20.68], [7.346, 5.146, 17.238], [0.407, 5.532, 22.688], [5.654, -0.046, 20.876], [7.406, 0.283, 22.687], [9.33, 9.712, 14.236], [0.249, 9.355, 15.737], [5.471, 6.385, 16.79], [9.154, 1.429, 22.262], [3.907, 2.724, 22.636], [3.935, 6.598, 18.869], [2.158, 6.677, 22.266], [2.156, -0.044, 20.876], [0.405, 0.284, 22.689], [3.907, 5.53, 22.687], [3.9, 1.336, 18.814], [1.065, 0.418, 14.802], [3.957, 3.868, 19.078], [0.406, 9.343, 21.165], [3.906, 4.091, 21.16], [9.047, 7.772, 18.543], [9.002, 8.947, 16.897], [5.683, 2.455, 18.558], [3.892, 5.134, 17.524], [7.472, 1.28, 18.749], [7.394, 9.098, 18.979], [5.646, 3.922, 17.124], [5.656, 6.678, 22.262], [2.156, 1.429, 22.264], [0.405, 7.974, 22.64], [5.612, 7.735, 18.509], [3.908, 9.11, 18.944], [7.487, 3.853, 18.979], [9.155, -0.047, 20.874], [2.212, 7.903, 18.512], [5.654, 7.926, 20.677], [7.328, -0.125, 17.245], [7.279, 6.576, 18.632], [5.656, 5.203, 20.872], [0.482, 2.658, 15.865], [7.403, 7.974, 22.637], [2.071, 9.182, 16.993], [7.406, 2.725, 22.638], [0.27, 4.997, 14.939], [0.403, 2.725, 22.635], [0.405, 4.093, 21.162], [9.156, 6.678, 22.265], [9.156, 5.205, 20.874], [0.366, 8.542, 19.025], [9.244, 2.36, 18.65], [0.697, 7.758, 14.828], [1.884, 3.046, 12.671], [8.848, 3.573, 16.704], [8.035, 8.894, 11.134], [10.178, 6.432, 13.638], [0.336, 3.887, 18.849], [9.091, 1.072, 16.763], [2.451, 1.314, 16.855], [5.054, 0.817, 13.954], [6.415, 7.317, 14.569]]}, "run_times": ["melt and quench of 2 cells with the learned potential PET-MAD, 64 runs (154 atoms): 1,754 to 5,091 s each on 4 vCPUs (AMD EPYC, Intel Xeon).", "r²SCAN relaxation, 128 runs (154 atoms): 95 to 1,143 s each on 16 vCPUs (AMD EPYC, Intel Xeon).", "HSE06 single point, 4 runs (154 atoms): 344 to 1,081 s each on 16 vCPUs (AMD EPYC, Intel Xeon)."]}